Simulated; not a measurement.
{"material": "In(101) on ZnO(10−10) (wurtzite structure)", "family": "metal films on oxides and halides", "design": {"metal": "In(101)", "substrate": "ZnO(10-10)"}, "interface": "In(101) on ZnO(10−10) (wurtzite structure)", "metal_structure": "body-centred tetragonal", "model": "A clean film on a clean face, at 0 K. It is strained to a common cell with at least six of its atoms to a layer, and never to a smaller one or a multiple of that, even where the two lattices match, so it usually meets the face at many different sites. The work of adhesion is the work to part them, or twice the metal's surface energy if that is less. The contact angle follows from it by the Young–Dupré equation.", "method": "r²SCAN+rVV10 with PAW at 450 eV, in the DFT code. The learned potential PET-MAD searched for the face's reconstruction and the film's placing, and DFT relaxed the lowest that it found, with the ceramic's lower half held and the film's outer layers rigid. There is no dipole correction. Each material's crystal and surface energy, and an insulator's band edges, were calculated once beforehand, and aren't among this design's timed runs.", "check_against_measurements": {"summary": "The work of adhesion was compared with published wetting, mostly read at second hand (Harding 1970, Ogino 1973, Li 1992, Gladkikh 2015, and others). Nearly all is of liquid drops, whose works were divided by 0.78, the median ratio of the liquids' measured tensions to the calculated surface energies. On 46 pairs, changes were 0.73 J/m² off, against 0.84 for predicting none, but changes of substrate alone were no better than predicting none, and Fe, Co and Ni on silica came out about 1 J/m² too low. So the least change is supported only for a change of metal. A single contact angle, fitted to all pairs, does better, at 0.60. Pairs that reacted in the laboratory were left out, though some are allowed here, such as Ti on MgO. The angle was not scored, and the height and the barrier are unchecked. Three pairs that were found later, on Y₂O₃ and BaTiO₃, were missed by 0.4 to 0.6 J/m², and leave those figures nearly as they are. Only 16 of the listed crystals were compared, so the rest are unchecked, as are films of Sb, Bi and compounds.", "properties": {"work of adhesion": {"bar": "missed, with an error in a change of 0.73 J/m² where at most 0.45 was allowed, and 73% of signs right where 80% were needed", "least_change_taken_as_resolved": "0.8 J/m²"}}, "failed": {"a work of adhesion's change between two substrates": "an error in a change of 0.68 J/m², against a bar of 0.45 and 0.60 for predicting no change"}}, "warnings": ["A barrier below about 1 eV may be no barrier at all, since r²SCAN's Fermi level stops near its own conduction edge, which lies up to 0.8 eV below HSE06's."], "caution": "Some of these results are doubtful; see the notes after them.", "work_of_adhesion_J_per_m2": 1.03, "work_to_part_J_per_m2": 1.05, "work_to_part_before_sides_relax_J_per_m2": 1.61, "work_to_part_by_PET_MAD_J_per_m2": 0.82, "contact_angle_degrees": 0, "metal_surface_energy_J_per_m2": 0.52, "ceramic_surface_energy_mean_of_both_faces_J_per_m2": 1.3, "first_layer_above_highest_ceramic_atom_angstrom": 2.21, "first_layer_to_nearest_ceramic_atom": {"In–Zn": {"least_angstrom": 2.81, "mean_angstrom": 3.07}, "In–O": {"least_angstrom": 2.23, "mean_angstrom": 2.78}}, "area_angstrom2": 117.3, "film_principal_strains": [0.0406, -0.0111], "angle_as_laid_between_film_shortest_in_plane_bond_and_face_shortest_repeat_degrees": 32.8, "k_mesh": [4, 2, 1], "electron_barrier_with_HSE06_edges_eV": -0.12, "ceramic_HSE06_gap_on_its_mesh_eV": 2.56, "barrier_range_over_the_middle_atoms_eV": 0.41, "barrier_definition": "The bulk's HSE06 conduction edge, lined up on the electrostatic potential at the slab's middle atoms, less the slab's r²SCAN+rVV10 Fermi level. The range is the span of those atoms' line-ups. That span is between single sites of a thin, relaxed slab, and isn't the mean's error. In 101 test designs the innermost atoms alone moved the mean by at most about 0.25 eV.", "bulk_HSE06_and_r2SCAN_edges_seconds_on_16_CPUs": 14, "structure_relaxed_by_PET_MAD": {"cell_angstrom": [[3.225, 5.195, 0.0], [-16.126, 10.391, 0.0], [0.0, 0.0, 28.031]], "elements": ["Zn", "Zn", "Zn", "Zn", "Zn", "Zn", "Zn", "O", "O", "O", "O", "O", "O", "O", "Zn", "Zn", "Zn", "Zn", "Zn", "Zn", "Zn", "O", "O", "O", "O", "O", "O", "O", "Zn", "Zn", "Zn", "Zn", "Zn", "Zn", "Zn", "O", "O", "O", "O", "O", "O", "O", "Zn", "Zn", "Zn", "Zn", "Zn", "Zn", "Zn", "O", "O", "O", "O", "O", "O", "O", "Zn", "Zn", "Zn", "Zn", "Zn", "Zn", "Zn", "O", "O", "O", "O", "O", "O", "O", "Zn", "Zn", "Zn", "Zn", "Zn", "Zn", "Zn", "O", "O", "O", "O", "O", "O", "O", "In", "In", "In", "In", "In", "In", "In", "In", "In", "In", "In", "In", "In", "In", "In", "In", "In", "In", "In", "In", "In", "In", "In", "In", "In", "In", "In", "In", "In", "In", "In", "In", "In", "In", "In", "In", "In", "In", "In", "In", "In", "In", "In", "In", "In", "In", "In", "In"], "positions_angstrom": [[-9.678, 10.558, 5.77], [-6.453, 10.558, 5.77], [-3.228, 5.362, 5.77], [-6.453, 5.362, 5.77], [-0.003, 5.362, 5.77], [-12.904, 10.558, 5.77], [-0.003, 0.166, 5.77], [-9.675, 12.377, 5.5], [-9.675, 7.181, 5.5], [-3.225, 7.181, 5.5], [-6.45, 7.181, 5.5], [0.0, 7.181, 5.5], [-12.9, 12.377, 5.5], [0.0, 1.986, 5.5], [-11.287, 12.974, 6.318], [-11.287, 7.779, 6.318], [-4.837, 7.779, 6.318], [-8.062, 7.779, 6.318], [-1.612, 7.779, 6.318], [-14.512, 12.974, 6.318], [-1.612, 2.583, 6.318], [-14.516, 9.746, 6.381], [-11.291, 9.746, 6.381], [-4.84, 9.746, 6.381], [-8.066, 9.746, 6.381], [-4.84, 4.55, 6.381], [1.61, 4.55, 6.381], [-1.615, 4.55, 6.381], [-11.288, 10.393, 8.28], [-8.063, 10.393, 8.28], [-4.838, 5.197, 8.28], [-8.063, 5.197, 8.28], [-1.613, 5.197, 8.28], [-14.513, 10.393, 8.28], [1.612, 5.197, 8.28], [-11.288, 12.364, 8.28], [-8.063, 12.364, 8.28], [-4.838, 7.169, 8.28], [-8.063, 7.169, 8.28], [-1.613, 7.169, 8.28], [-14.513, 12.364, 8.28], [-1.613, 1.973, 8.28], [-9.675, 12.984, 9.171], [-9.676, 7.786, 9.171], [-3.225, 7.773, 9.196], [-6.451, 7.79, 9.167], [-3.225, 2.594, 9.176], [-12.9, 12.982, 9.176], [-0.002, 2.577, 9.204], [-12.901, 9.768, 9.202], [-9.677, 9.765, 9.202], [-6.448, 4.559, 9.196], [-6.449, 9.768, 9.204], [-3.226, 4.577, 9.204], [-12.903, 14.964, 9.199], [-0.001, 4.557, 9.19], [-9.687, 10.4, 11.057], [-6.438, 10.385, 11.066], [-3.227, 5.194, 11.058], [-6.437, 5.193, 11.045], [-0.015, 5.207, 11.034], [-12.908, 10.396, 11.058], [-12.934, 15.611, 11.043], [-9.673, 12.376, 11.084], [-9.68, 7.167, 11.08], [-3.233, 7.18, 11.137], [-6.46, 7.17, 11.072], [0.002, 7.182, 11.077], [-12.893, 12.373, 11.092], [-0.009, 2.003, 11.157], [-11.288, 13.003, 12.018], [-11.285, 7.785, 12.023], [-4.858, 7.771, 12.048], [-8.068, 7.786, 12.005], [-1.597, 7.785, 12.052], [1.632, 2.599, 12.053], [-1.634, 2.604, 12.091], [-14.542, 9.775, 11.955], [-11.297, 9.764, 11.988], [-4.812, 9.756, 11.984], [-8.067, 9.762, 11.971], [-4.84, 4.559, 11.994], [1.584, 4.572, 11.97], [-1.608, 4.574, 11.982], [-9.888, 12.812, 14.52], [-8.158, 15.339, 14.188], [-11.506, 15.62, 14.074], [-9.942, 18.047, 14.694], [-15.927, 18.128, 14.585], [-11.313, 20.708, 14.128], [-17.634, 20.682, 14.169], [-14.59, 20.991, 14.057], [-20.773, 20.548, 14.162], [-19.164, 23.232, 14.529], [-6.36, 12.702, 14.568], [-20.988, 25.83, 14.142], [-9.337, 12.788, 17.365], [-6.339, 14.529, 17.15], [-11.952, 14.679, 17.157], [-9.029, 16.269, 17.209], [-14.618, 16.409, 17.188], [-11.78, 18.163, 17.2], [-17.383, 18.14, 17.216], [-14.316, 19.892, 17.015], [-20.029, 19.768, 17.114], [-16.988, 21.548, 17.183], [-22.755, 21.457, 17.214], [-19.752, 23.196, 17.366], [-8.318, 14.402, 19.832], [-5.362, 16.134, 19.832], [-11.006, 16.134, 19.832], [-8.049, 17.866, 19.832], [-13.693, 17.866, 19.832], [-10.737, 19.598, 19.832], [-16.381, 19.598, 19.832], [-13.424, 21.329, 19.832], [-19.069, 21.329, 19.832], [-16.112, 23.061, 19.832], [-21.756, 23.061, 19.832], [-18.8, 24.793, 19.832], [-10.304, 14.234, 22.531], [-7.347, 15.966, 22.531], [-12.992, 15.966, 22.531], [-10.035, 17.697, 22.531], [-15.679, 17.697, 22.531], [-12.723, 19.429, 22.531], [-18.367, 19.429, 22.531], [-15.41, 21.161, 22.531], [-21.054, 21.161, 22.531], [-18.098, 22.893, 22.531], [-7.616, 12.502, 22.531], [-20.786, 24.625, 22.531]]}, "structure_relaxed_by_DFT": {"cell_angstrom": [[3.225, 5.195, 0.0], [-16.126, 10.391, 0.0], [0.0, 0.0, 28.031]], "elements": ["Zn", "Zn", "Zn", "Zn", "Zn", "Zn", "Zn", "O", "O", "O", "O", "O", "O", "O", "Zn", "Zn", "Zn", "Zn", "Zn", "Zn", "Zn", "O", "O", "O", "O", "O", "O", "O", "Zn", "Zn", "Zn", "Zn", "Zn", "Zn", "Zn", "O", "O", "O", "O", "O", "O", "O", "Zn", "Zn", "Zn", "Zn", "Zn", "Zn", "Zn", "O", "O", "O", "O", "O", "O", "O", "Zn", "Zn", "Zn", "Zn", "Zn", "Zn", "Zn", "O", "O", "O", "O", "O", "O", "O", "Zn", "Zn", "Zn", "Zn", "Zn", "Zn", "Zn", "O", "O", "O", "O", "O", "O", "O", "In", "In", "In", "In", "In", "In", "In", "In", "In", "In", "In", "In", "In", "In", "In", "In", "In", "In", "In", "In", "In", "In", "In", "In", "In", "In", "In", "In", "In", "In", "In", "In", "In", "In", "In", "In", "In", "In", "In", "In", "In", "In", "In", "In", "In", "In", "In", "In"], "positions_angstrom": [[-9.678, 10.558, 5.77], [-6.453, 10.558, 5.77], [-3.228, 5.362, 5.77], [-6.453, 5.362, 5.77], [-0.003, 5.362, 5.77], [-12.904, 10.558, 5.77], [-0.003, 0.166, 5.77], [-9.675, 12.377, 5.5], [-9.675, 7.181, 5.5], [-3.225, 7.181, 5.5], [-6.45, 7.181, 5.5], [0.0, 7.181, 5.5], [-12.9, 12.377, 5.5], [0.0, 1.986, 5.5], [-11.287, 12.974, 6.318], [-11.287, 7.779, 6.318], [-4.837, 7.779, 6.318], [-8.062, 7.779, 6.318], [-1.612, 7.779, 6.318], [-14.512, 12.974, 6.318], [-1.612, 2.583, 6.318], [-14.516, 9.746, 6.381], [-11.291, 9.746, 6.381], [-4.84, 9.746, 6.381], [-8.066, 9.746, 6.381], [-4.84, 4.55, 6.381], [1.61, 4.55, 6.381], [-1.615, 4.55, 6.381], [-11.288, 10.393, 8.28], [-8.063, 10.393, 8.28], [-4.838, 5.197, 8.28], [-8.063, 5.197, 8.28], [-1.613, 5.197, 8.28], [-14.513, 10.393, 8.28], [1.612, 5.197, 8.28], [-11.288, 12.364, 8.28], [-8.063, 12.364, 8.28], [-4.838, 7.169, 8.28], [-8.063, 7.169, 8.28], [-1.613, 7.169, 8.28], [-14.513, 12.364, 8.28], [-1.613, 1.973, 8.28], [-9.674, 12.976, 9.185], [-9.675, 7.777, 9.19], [-3.224, 7.763, 9.216], [-6.45, 7.785, 9.182], [-3.225, 2.587, 9.194], [-12.9, 12.975, 9.195], [-0.002, 2.571, 9.222], [-12.902, 9.758, 9.174], [-9.677, 9.755, 9.18], [-6.45, 4.547, 9.172], [-6.449, 9.762, 9.186], [-3.225, 4.568, 9.183], [-12.904, 14.956, 9.18], [-0.001, 4.548, 9.168], [-9.682, 10.383, 11.049], [-6.43, 10.37, 11.064], [-3.223, 5.167, 11.055], [-6.434, 5.178, 11.034], [-0.012, 5.194, 11.024], [-12.904, 10.384, 11.04], [-12.926, 15.595, 11.039], [-9.659, 12.356, 11.07], [-9.67, 7.151, 11.081], [-3.232, 7.153, 11.13], [-6.458, 7.153, 11.063], [0.002, 7.166, 11.074], [-12.886, 12.36, 11.094], [-0.002, 1.985, 11.152], [-11.274, 12.98, 12.017], [-11.276, 7.771, 12.022], [-4.856, 7.763, 12.042], [-8.06, 7.766, 12.015], [-1.603, 7.754, 12.064], [1.637, 2.595, 12.05], [-1.632, 2.588, 12.092], [-14.532, 9.75, 11.914], [-11.298, 9.743, 11.948], [-4.807, 9.738, 11.96], [-8.062, 9.739, 11.94], [-4.84, 4.52, 11.954], [1.588, 4.552, 11.942], [-1.598, 4.549, 11.957], [-9.935, 12.698, 14.475], [-8.214, 15.276, 14.165], [-11.437, 15.531, 14.065], [-10.044, 18.11, 14.746], [-15.894, 18.181, 14.586], [-11.254, 20.821, 14.079], [-17.62, 20.7, 14.123], [-14.596, 21.025, 14.033], [-20.729, 20.514, 14.161], [-19.184, 23.227, 14.489], [-6.369, 12.695, 14.595], [-20.996, 25.802, 14.12], [-9.328, 12.835, 17.288], [-6.35, 14.543, 17.146], [-11.947, 14.687, 17.153], [-9.013, 16.285, 17.167], [-14.637, 16.331, 17.18], [-11.862, 18.124, 17.185], [-17.396, 18.145, 17.168], [-14.333, 19.916, 16.995], [-20.021, 19.775, 17.12], [-17.009, 21.559, 17.123], [-22.744, 21.42, 17.197], [-19.786, 23.177, 17.302], [-8.308, 14.409, 19.725], [-5.351, 16.141, 19.725], [-10.996, 16.141, 19.725], [-8.039, 17.873, 19.725], [-13.683, 17.873, 19.725], [-10.727, 19.604, 19.725], [-16.371, 19.604, 19.725], [-13.414, 21.336, 19.725], [-19.058, 21.336, 19.725], [-16.102, 23.068, 19.725], [-21.746, 23.068, 19.725], [-18.79, 24.8, 19.725], [-10.294, 14.241, 22.424], [-7.337, 15.972, 22.424], [-12.981, 15.972, 22.424], [-10.025, 17.704, 22.424], [-15.669, 17.704, 22.424], [-12.712, 19.436, 22.424], [-18.356, 19.436, 22.424], [-15.4, 21.168, 22.424], [-21.044, 21.168, 22.424], [-18.088, 22.9, 22.424], [-7.606, 12.509, 22.424], [-20.775, 24.632, 22.424]]}, "work_of_adhesion_is_capped": "The calculated work to part is larger than the metal's own work of cohesion, so the work of adhesion is the latter. The work to part is the interface's, and a margin of under about 0.1 J/m² doesn't settle which would break first.", "notes_on_the_results": {"known_limit": "The size of a negative barrier is unsure. Such a value says only that this method finds no barrier, with r²SCAN+rVV10's Fermi level above even HSE06's bulk conduction edge. Electrons can then enter the ceramic and bend its bands over 1 to 3 nm, so the value depends on the depth at which it's read, which here is the middle of a thin slab. On TiO₂ and titanates, and less so on NaTaO₃ and WO₃, a negative value may come more from the line-up than from bending, as it depends on which atoms place the edge. Which atoms place the edge correctly wasn't established.", "warnings": ["The first layer's atoms have moved sideways against one another by 1.2 Å in rms, so that layer has turned or rearranged under the rest of the film, and the results are for that structure. In PET-MAD this placing takes 0.82 J/m² to part, against a median of 0.82 for all 16."]}, "run_times": ["search of a film's placings with PET-MAD (132 atoms): 114 s on 16 vCPUs (AMD EPYC).", "r²SCAN+rVV10 relaxation of a slab, 6 runs (48 to 132 atoms): 60 to 930 s each on 16 vCPUs (AMD EPYC, Intel Xeon).", "r²SCAN+rVV10 levels of a slab (132 atoms): 117 s on 16 vCPUs (AMD EPYC)."]}